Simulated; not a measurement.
{"material": "amorphous In₄₈Mg₂₄Ga₂₀Zn₈ oxide", "family": "amorphous oxide semiconductors", "design": {"base": "In", "second": "Zn", "second_percent": 8, "third": "Ga", "third_percent": 20, "fourth": "Mg", "fourth_percent": 24}, "nominal_atomic_percent": {"Ga": 8.55, "In": 20.51, "Mg": 10.26, "O": 57.26, "Zn": 3.42}, "method": "One cell of this glass, which learned potentials quenched from the melt and DFT then relaxed. One cell's values scatter about the glass's. Springs kept the hot anions from pairing. So fast a quench leaves more disorder than a real glass has, and the composition may really crystallise or unmix. VASP then calculated the cells in r²SCAN+rVV10 at one k-point, without spin. A cell counts as relaxed if no force is over 0.15 eV/Å. A learned potential proposes how the ions follow a strain or a field, and directions in which it slides are pinned. That can leave one cell's modulus a fifth too high. The moduli are Voigt's averages, an upper bound. Neighbours are counted within 1.32 times the cation's usual distance to its three nearest anions, and their means are over the cations. The mean bond length averages each kind of bond's median. The formation energy is from the elements' crystals and molecules, whose runs had their own cutoff and k-meshes, with no correction. The electrons' responses are plain r²SCAN's. ε∞ is from our DFT code, by perturbation theory on a 3×3×3 mesh, with the cells as VASP had relaxed them. The ions' part of κ is VASP's, with Born charges from a finite field at one k-point. The spectrum is VASP's, of independent electrons on a 3×3×3 mesh, with the empty bands raised by HSE06's shift. Tauc's line is fitted where α is 30,000 to 200,000 per cm, and no gap is given where it ends well below the cells' lowest transitions. The index is at 633 nm, from our DFT code's ε∞, with that spectrum's dispersion.", "check_against_measurements": {"summary": "Against measurements on dense films and bulk glasses of oxides and oxynitrides, this method's mean error, and its root-mean-square error in a change, were: density 1% low and 5% (45 cases); Young's modulus 18% low and 21% (29 cases); index 1% high and 3% (34 cases); dielectric constant κ 3% low and 37% (76 cases); Tauc gap 13% low and 23% (31 cases, and 1 with no value). Over amorphous materials of all sorts, they were 1% high and 2% for 50 bond lengths, and 1% high and 13% for 53 coordination numbers. No formation energy or thermal conductivity was compared. Those cases had ε∞ from VASP's finite field at one k-point, so the index and κ with our DFT code's ε∞ haven't been compared with measurements.", "properties": {"density": {"bar": "met", "least_change_taken_as_resolved": "12%"}, "Young's modulus": {"bar": "missed, with an error in a change of 21% (23% among films), against a bar of 11% and 64% for predicting no change", "least_change_taken_as_resolved": "26%"}, "refractive index": {"bar": "missed, with an error in a change of 4.1% among films, against a bar of 3.5% and 19% for predicting no change", "least_change_taken_as_resolved": "7%"}, "dielectric constant κ": {"bar": "missed, with an error in a change of 37% (45% among films), against a bar of 15% and 90% for predicting no change", "least_change_taken_as_resolved": "57%"}, "mean bond length": {"bar": "missed, with an error in a change of 2.7% among films, against a bar of 2% and 22% for predicting no change", "least_change_taken_as_resolved": "4%"}, "mean coordination number": {"bar": "missed, with an error in a change of 13% (15% among films), against a bar of 10% and 69% for predicting no change", "least_change_taken_as_resolved": "17%"}}}, "atoms_in_the_cell": {"Ga": 8, "In": 20, "Mg": 10, "O": 56, "Zn": 4}, "density_g_per_cm3": 5.835, "youngs_modulus_gpa": 108.313, "mean_coordination": 5.024, "mean_bond_length_angstrom": 2.059, "formation_energy_ev_per_atom": -2.031, "static_dielectric_constant": 14.431, "refractive_index": 2.061, "bulk_modulus_gpa": 99.368, "shear_modulus_gpa": 41.08, "electronic_dielectric_constant": 4.05, "hse06_gap_between_levels_at_gamma_ev": 2.661, "failures": [], "structure_from_the_learned_potential": {"cubic_cell_side_angstrom": 10.689, "positions_angstrom": {"Ga": [[6.836, 1.851, 4.494], [6.466, 1.645, 7.787], [3.234, 8.817, 5.538], [7.605, 0.205, 1.834], [8.93, 3.203, 6.71], [4.415, 3.929, 4.791], [1.126, 10.618, 7.968], [8.642, 6.287, 6.777]], "In": [[8.494, 8.342, 3.981], [1.469, 3.529, 0.424], [10.15, 0.964, 5.015], [5.743, 7.159, 5.468], [9.419, 3.055, 2.259], [5.815, 6.817, 9.773], [4.309, 1.318, 2.237], [0.543, 6.263, 1.465], [1.135, 3.411, 7.687], [3.524, 1.113, 5.866], [9.376, 1.24, 9.759], [0.075, 8.546, 6.266], [2.574, 8.692, 0.312], [8.834, 4.423, 9.596], [1.329, 9.172, 3.384], [7.779, 9.241, 7.78], [5.968, 2.956, 10.564], [4.408, 5.27, 1.793], [7.765, 6.477, 1.599], [5.296, 10.318, 10.198]], "Mg": [[0.215, 6.506, 8.979], [7.45, 4.856, 4.1], [2.822, 5.753, 6.561], [1.4, 3.237, 4.144], [5.376, 8.552, 2.479], [10.489, 5.205, 4.837], [0.911, 0.961, 1.477], [5.694, 10.102, 5.244], [2.939, 1.386, 9.472], [3.67, 8.651, 8.151]], "O": [[5.002, 3.329, 1.644], [1.72, 7.823, 5.015], [4.254, 9.934, 6.643], [6.105, 8.774, 9.023], [8.119, 1.534, 3.026], [3.32, 10.106, 9.503], [8.316, 1.742, 5.68], [5.717, 1.332, 6.155], [4.697, 8.562, 4.295], [5.178, 4.781, 9.528], [6.16, 3.543, 4.471], [2.443, 3.291, 9.33], [2.585, 5.22, 0.831], [9.337, 7.899, 7.803], [3.29, 2.541, 4.272], [1.082, 9.79, 1.484], [4.248, 9.654, 1.334], [7.698, 0.465, 8.531], [6.132, 0.914, 0.91], [8.694, 4.66, 5.555], [0.346, 1.744, 3.285], [3.713, 7.288, 9.689], [7.072, 6.744, 3.846], [9.533, 7.521, 2.065], [5.11, 1.611, 9.131], [9.665, 5.3, 7.915], [0.674, 7.741, 10.474], [2.116, 7.427, 2.337], [10.334, 10.572, 6.828], [6.792, 6.295, 7.084], [2.671, 1.712, 0.995], [1.712, 5.511, 8.093], [2.211, 1.417, 7.446], [8.067, 4.582, 2.315], [10.642, 5.048, 10.539], [1.759, 5.016, 5.087], [3.969, 7.311, 6.61], [9.871, 2.761, 8.333], [7.778, 6.181, 10.216], [1.722, 8.91, 7.55], [0.259, 4.564, 2.898], [8.017, 2.829, 10.598], [7.206, 8.959, 5.769], [10.501, 2.332, 0.667], [9.663, 7.003, 5.295], [0.156, 3.008, 5.816], [2.461, 10.384, 4.649], [8.905, 10.472, 0.562], [7.226, 9.243, 2.55], [4.281, 5.562, 3.863], [0.679, 0.483, 9.63], [4.204, 4.328, 6.563], [7.259, 3.34, 7.803], [5.653, 6.878, 1.302], [5.566, 0.665, 3.732], [10.138, 9.609, 4.293]], "Zn": [[5.793, 4.596, 7.578], [10.113, 8.993, 0.656], [2.444, 6.325, 3.881], [3.141, 5.318, 9.475]]}}, "structure_relaxed_by_dft": {"cubic_cell_side_angstrom": 10.658, "positions_angstrom": {"Ga": [[6.819, 1.84, 4.494], [6.451, 1.651, 7.764], [3.193, 8.796, 5.574], [7.555, 0.206, 1.848], [8.922, 3.192, 6.695], [4.391, 3.914, 4.778], [1.132, 10.567, 7.985], [8.606, 6.245, 6.737]], "In": [[8.476, 8.321, 3.968], [1.476, 3.523, 0.444], [10.139, 0.95, 5.013], [5.703, 7.115, 5.418], [9.381, 3.047, 2.225], [5.812, 6.804, 9.73], [4.279, 1.325, 2.252], [0.555, 6.261, 1.448], [1.131, 3.422, 7.674], [3.503, 1.121, 5.892], [9.33, 1.219, 9.731], [0.078, 8.51, 6.251], [2.559, 8.69, 0.3], [8.804, 4.398, 9.577], [1.335, 9.153, 3.38], [7.787, 9.216, 7.75], [5.947, 2.964, 10.561], [4.404, 5.293, 1.795], [7.75, 6.499, 1.587], [5.29, 10.295, 10.161]], "Mg": [[0.177, 6.493, 8.939], [7.432, 4.834, 4.053], [2.809, 5.733, 6.536], [1.399, 3.2, 4.107], [5.326, 8.55, 2.468], [10.473, 5.181, 4.808], [0.897, 0.945, 1.428], [5.673, 10.064, 5.235], [2.994, 1.423, 9.437], [3.693, 8.62, 8.138]], "O": [[4.952, 3.338, 1.661], [1.705, 7.779, 4.993], [4.261, 9.917, 6.648], [6.104, 8.752, 8.988], [8.1, 1.54, 3.028], [3.307, 10.092, 9.457], [8.294, 1.705, 5.691], [5.684, 1.345, 6.133], [4.653, 8.551, 4.29], [5.168, 4.774, 9.514], [6.143, 3.538, 4.462], [2.446, 3.311, 9.312], [2.575, 5.223, 0.845], [9.328, 7.845, 7.796], [3.292, 2.507, 4.231], [1.076, 9.752, 1.485], [4.216, 9.657, 1.33], [7.656, 0.455, 8.526], [6.096, 0.932, 0.912], [8.672, 4.625, 5.5], [0.341, 1.721, 3.256], [3.712, 7.275, 9.67], [7.064, 6.719, 3.831], [9.53, 7.514, 2.066], [5.089, 1.63, 9.109], [9.633, 5.238, 7.865], [0.674, 7.724, 10.42], [2.141, 7.419, 2.318], [10.292, 10.522, 6.84], [6.754, 6.272, 7.053], [2.666, 1.705, 0.973], [1.688, 5.518, 8.055], [2.188, 1.421, 7.465], [8.028, 4.579, 2.26], [10.609, 5.041, 10.498], [1.779, 4.97, 5.05], [3.968, 7.274, 6.608], [9.859, 2.726, 8.321], [7.776, 6.183, 10.175], [1.765, 8.886, 7.476], [0.264, 4.544, 2.867], [7.991, 2.806, 10.585], [7.2, 8.932, 5.743], [10.47, 2.333, 0.639], [9.639, 6.973, 5.274], [0.169, 2.986, 5.792], [2.405, 10.377, 4.693], [8.861, 10.447, 0.576], [7.194, 9.186, 2.524], [4.305, 5.58, 3.884], [0.623, 0.378, 9.658], [4.155, 4.267, 6.565], [7.25, 3.346, 7.795], [5.642, 6.888, 1.29], [5.575, 0.637, 3.703], [10.114, 9.579, 4.292]], "Zn": [[5.759, 4.576, 7.558], [10.083, 8.981, 0.621], [2.448, 6.312, 3.859], [3.122, 5.318, 9.448]]}}, "run_times": ["r²SCAN response to a field in our DFT code, 4 runs (98 to 103 atoms): 25 to 27 s each on one H100."]}